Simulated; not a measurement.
{"formula": "Zr2IrAs", "space_group": "P2_1/m", "property": "optical response and colour of a metal", "method": {"name": "r²SCAN", "program": "dft", "known_error": "In our tests on 21 metals, its reflectance near 633 nm missed the measured one by 4 percentage points in the median, but by 19 to 28 in copper, TiN and AuAl₂, and in an earlier test by 38 in VN."}, "notes": ["The spectrum is that of independent particles, without local fields or spin–orbit coupling. The free electrons' damping isn't calculated, but taken as 0.1 eV. The transitions between bands are smeared by 0.1 eV, and their lifetimes, which would smooth peaks and dips, are left out.", "A reflectance is a flat surface's at normal incidence, and the colour is that of its mirror reflection in daylight. They and ε are means over polarisations. The film is free-standing and has that mean ε, and the sunlight is AM1.5G. The sphere is far smaller than the wavelength, and a value for a range is a mean over photon energy.", "The lowest plasmon is taken as the first energy at which ε₁ rises through zero with an ε₂ under 2, or under 5 if that zero is sharp. The strongest peak of energy loss can lie far higher. Over 8 eV ε₁ often grazes zero, so the plasmon can be many eV wide, and another zero could have counted. Its energy hasn't been tested against measurement."], "values": {"unscreened_plasma_energy_of_free_electrons_eV": 3.38, "least_unscreened_plasma_energy_over_polarisations_eV": 2.99, "polarisation_of_plasmon_and_onset": "in the direction in which the crystal conducts best", "lowest_plasmon_eV": 17.39, "interband_onset_eV": null, "reflectance_percent": {"450 nm": 45, "550 nm": 46, "633 nm": 47, "650 nm": 47}, "permittivity_at_633_nm": {"ε1": 8.5, "ε2": 18}, "interband_ε2": {"0.5 eV": 52, "0.75 eV": 26, "1 eV": 19, "1.25 eV": 19, "1.5 eV": 20, "2 eV": 18, "3 eV": 17, "5 eV": 12}, "colour_CIELAB": {"L*": 74, "a*": 1, "b*": 1, "C*": 1}, "sunlight_absorbed_by_an_opaque_piece_percent": 50, "daylight_through_a_10_nm_film_percent": 25, "width_of_hyperbolic_range_eV": 0.0, "absorption_of_a_small_sphere_in_water_um2_per_um3": {"400 to 700 nm": 11, "700 to 1350 nm": 5.6}, "mean_interband_ε2_from_800_to_2500_nm": 25}, "structure": {"cell": {"a": 5.413, "b": 3.895, "c": 7.704, "beta": 109.44}, "sites": [["Zr", "2e", 0.1934, 0.25, 0.4164], ["Zr", "2e", 0.7344, 0.25, 0.939], ["Ir", "2e", 0.1242, 0.25, 0.7938], ["As", "2e", 0.617, 0.25, 0.2968]], "relaxed_in": "r²SCAN", "starting_structure": "a calculated one from the Alexandria database"}, "ground_state": {"method": "r²SCAN", "program": "dft", "energy_above_hull_meV_per_atom": 55, "magnetic_order": "none"}, "notes_on_the_results": {"notes": ["The free electrons' plasma energy is 3.38 eV (3.9 at 52° from a, 3.2 along b and 3.0 at 33° from c). The plasmon is given for light polarised in the direction in which the crystal conducts best. That polarisation's ε₁ first rises through zero at 1.16 eV, but with an ε₂ of 16 that is too damped to count as a plasmon. The lowest zero that is sharp, or has little loss, is the plasmon at 17.39 eV.", "For light polarised in the direction in which the crystal conducts best, the ε₂ of the transitions between bands is already over 1 at 0.3 eV, the lowest energy that is looked at, so no onset is given. A clear window, in which it stays under 1 just above the plasmon, is looked for only where the plasmon lies under 5 eV.", "At 633 nm, by axis, ε is 4.7 + 20i at 21° from a, 8.9 + 13i at 41° from c and 12 + 21i along b. Depending on the polarisation, the reflectance runs from 40 to 51%, a contrast of 10 points by the unrounded values.", "The absorption of a small sphere of it in water has no strong, clear peak between 0.5 and 5 eV, but rises to 42 μm² per μm³ by 5 eV. The sphere's plasmon needs ε₁ near −3.5 and a small ε₂.", "From 4.07 eV to 4.76 eV, ε₁ is negative for one polarisation and positive for another, and that is the widest of several such stretches. But to count as hyperbolic it has to be larger in size than ε₂ in both, and no such range is 0.05 eV wide. Within that stretch it comes nearest at 4.56 eV, where ε is −3.0 + 13i along b and 3.4 + 14i at 47° from a."]}, "run_times": {"this_property": ["r²SCAN single point with independent-particle optics (8 atoms, 378 k-points, 189-point k-mesh for the optics, 133 bands, k·p interpolation between the k-points): 94 s on 4 vCPUs (AMD EPYC)."]}}